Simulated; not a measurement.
{"material": "amorphous Zn₅₁Sn₄₉ oxide", "family": "amorphous oxide semiconductors", "design": {"base": "Sn", "second": "Zn", "second_percent": 51, "third": null, "third_percent": 0, "fourth": null, "fourth_percent": 0}, "nominal_atomic_percent": {"O": 59.84, "Sn": 19.68, "Zn": 20.48}, "method": "The learned potential PET-MAD-S 1.6 cooled 6 melts of about 102 atoms (starting temperature 3200 to 3700 K) at 70 to 82 K/ps, with its pressure corrected to DFT's, to 45% of their starting temperature, and then to 300 K in a few ps. r²SCAN+rVV10 then relaxed each glass's atoms and volume at 0 K. Springs kept the hot anions from pairing. So fast a quench leaves more disorder than a real glass has, and the composition may really crystallise or unmix. VASP then calculated the cells in r²SCAN+rVV10 at one k-point, without spin. A cell counts as relaxed if no force is over 0.15 eV/Å. A learned potential proposes how the ions follow a strain or a field, and directions in which it slides are pinned. That can leave one cell's modulus a fifth too high. The moduli are Voigt's averages, an upper bound. Neighbours are counted within 1.32 times the cation's usual distance to its three nearest anions, and their means are over the cations. The mean bond length averages each kind of bond's median. The formation energy is from the elements' crystals and molecules, whose runs had their own cutoff and k-meshes, with no correction. The electrons' responses are plain r²SCAN's. ε∞ is from our DFT code, by perturbation theory on a 3×3×3 mesh, with the cells as VASP had relaxed them. The ions' part of κ is VASP's, with Born charges from a finite field at one k-point. The spectrum is VASP's, of independent electrons on a 3×3×3 mesh, with the empty bands raised by HSE06's shift. Tauc's line is fitted where α is 30,000 to 200,000 per cm, and no gap is given where it ends well below the cells' lowest transitions. The index is at 633 nm, from our DFT code's ε∞, with that spectrum's dispersion.", "check_against_measurements": {"summary": "Against measurements on dense films and bulk glasses of oxides and oxynitrides, this method's mean error, and its root-mean-square error in a change, were: density 1% low and 5% (45 cases); Young's modulus 18% low and 21% (29 cases); index 1% high and 3% (34 cases); dielectric constant κ 3% low and 37% (76 cases); Tauc gap 13% low and 23% (31 cases, and 1 with no value). Over amorphous materials of all sorts, they were 1% high and 2% for 50 bond lengths, and 1% high and 13% for 53 coordination numbers. No formation energy or thermal conductivity was compared. Those cases had ε∞ from VASP's finite field at one k-point, so the index and κ with our DFT code's ε∞ haven't been compared with measurements.", "properties": {"density": {"bar": "met", "least_change_taken_as_resolved": "12%"}, "Young's modulus": {"bar": "missed, with an error in a change of 21% (23% among films), against a bar of 11% and 64% for predicting no change", "least_change_taken_as_resolved": "26%"}, "refractive index": {"bar": "missed, with an error in a change of 4.1% among films, against a bar of 3.5% and 19% for predicting no change", "least_change_taken_as_resolved": "7%"}, "dielectric constant κ": {"bar": "missed, with an error in a change of 37% (45% among films), against a bar of 15% and 90% for predicting no change", "least_change_taken_as_resolved": "57%"}, "mean bond length": {"bar": "missed, with an error in a change of 2.7% among films, against a bar of 2% and 22% for predicting no change", "least_change_taken_as_resolved": "4%"}, "mean coordination number": {"bar": "missed, with an error in a change of 13% (15% among films), against a bar of 10% and 69% for predicting no change", "least_change_taken_as_resolved": "17%"}}}, "density_g_per_cm3": {"mean": 6.196, "standard_error": 0.022, "cells": 6}, "youngs_modulus_gpa": {"mean": 123.204, "standard_error": 1.917, "cells": 6}, "refractive_index": {"mean": 2.114, "standard_error": 0.003, "cells": 4}, "static_dielectric_constant": {"mean": 14.245, "standard_error": 0.415, "cells": 4}, "mean_coordination": {"mean": 5.094, "standard_error": 0.021, "cells": 6}, "mean_bond_length_angstrom": {"mean": 2.039, "standard_error": 0.002, "cells": 6}, "formation_energy_ev_per_atom": {"mean": -1.691, "standard_error": 0.004, "cells": 6}, "reuss_lower_bound_on_youngs_modulus_gpa": 117.834, "neighbours": {"O": {"Sn": {"number": 1.899, "median_distance_angstrom": 2.064}, "Zn": {"number": 1.521, "median_distance_angstrom": 2.008}}, "Sn": {"O": {"number": 5.775, "median_distance_angstrom": 2.064}}, "Zn": {"O": {"number": 4.44, "median_distance_angstrom": 2.008}}}, "notes_on_the_results": {"remarks": ["HSE06's highest filled and lowest empty levels at Γ, which may be a defect's, lie 2.28, 2.37, 2.31, 2.45 eV apart in the cells. It puts the six levels on each side of the gap 1.20 eV further apart, on average, than r²SCAN does.", "No Tauc gap is given, since the fitted line ends below the cells' lowest transitions.", "The cells' own indices are 2.117, 2.110, 2.109, 2.121, and those cells' mean density is 6.218 g/cm³."]}, "run_times": ["r²SCAN response to a field in our DFT code, 4 runs (100 to 102 atoms): 32 to 38 s each on one H100."]}